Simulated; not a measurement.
{"formula": "Li2S2O6·2H2O", "space_group": "Pnma", "property": "band gap under pressure", "method": {"name": "r²SCAN+rVV10, from cells of slightly less and more volume with the shape and atoms relaxed, at 0 K", "program": "dft", "known_error": "In our tests of r²SCAN on nine mostly stiff crystals without moments, the gap's dE/d ln V was on average 1.0 eV from the measured one and its dE/dP 7 meV per GPa, though a soft crystal's error per GPa can be many times that."}, "notes": ["The remaining notes are on the crystal's structure and ground state.", "The gap in r²SCAN+rVV10 is typically 20 to 30% too narrow, by our tests."], "values": {"gap_slope_with_pressure_meV_per_GPa": 48.4, "gap_slope_with_log_volume_eV": -1.58, "least_direct_gap_slope_with_log_volume_eV": -1.8, "hydrostatic_bulk_modulus_GPa": 32.7}, "structure": {"cell": {"a": 5.933, "b": 10.199, "c": 9.945}, "sites": [["Li", "8d", 0.0609, 0.0673, 0.1564], ["H", "8d", 0.2016, 0.1071, 0.7579], ["H", "8d", 0.1927, 0.5457, 0.3843], ["S", "4c", 0.2586, 0.25, 0.5389], ["S", "4c", 0.4719, 0.25, 0.096], ["O", "4c", 0.0523, 0.25, 0.2647], ["O", "4c", 0.1421, 0.25, 0.6694], ["O", "8d", 0.117, 0.6296, 0.0139], ["O", "8d", 0.1432, 0.629, 0.559], ["O", "8d", 0.2436, 0.0227, 0.7974]], "relaxed_in": "r²SCAN+rVV10", "starting_structure": "a calculated one from the Materials Project"}, "ground_state": {"method": "r²SCAN+rVV10", "program": "dft", "energy_above_hull_meV_per_atom": 29, "band_gap_eV": 6.3, "magnetic_order": "none"}, "notes_on_the_results": {"notes": ["With 2% less and more volume (steps of 0.02 in ln V), and the shape and atoms relaxed, the pressure changes by +0.70 and −0.61 GPa, which is a bulk modulus of 32.7 GPa. Each 1% of volume changes a by 0.29%, b by 0.41% and c by 0.30%.", "The r²SCAN+rVV10 gap changes by +31 meV when squeezed and by −32 meV when stretched, so dE/d ln V is −1.58 eV and dE/dP is 48.4 meV per GPa.", "The least direct gap changes by +35 meV when squeezed and by −36 meV when stretched, so its dE/d ln V is −1.80 eV and its dE/dP is 54.9 meV per GPa.", "The remaining notes are on the crystal's structure and ground state.", "The crystal's strongest bonds, judged by their lengths, formed chains before its relaxation, and now form a three-dimensional network."]}, "run_times": {"this_property": ["r²SCAN+rVV10 relaxation in a fixed cell, 6 runs (64 atoms, 60 k-points): from 13 s (1 step) to 45 s (8 steps) on 16 vCPUs (AMD EPYC), summing to 3.1 min.", "r²SCAN+rVV10 single point with band energies, 3 runs (64 atoms, 16 k-points, bands at 71 k-points): 24 to 31 s each on 16 vCPUs (AMD EPYC), summing to 82 s.", "Together these used 71 vCPU-minutes."]}}